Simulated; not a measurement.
{"fragment": "ZnO", "formula": "ZnO", "face": "W(110)", "about": "Part of a network of reactions for the thermal atomic layer deposition of W on itself. The slab was cut from the crystal at rev-vdW-DF2's lattice (a = 3.172 Å), and is 6.7 Å thick, with its lowest 50% of atoms held. In rev-vdW-DF2's tests of this slab with Cl, CO and an adatom, a finer k-mesh than the energies' moved an energy of adsorption by up to 0.04 eV (2.1%), a wider cell (where the site was the same) by 0.010 eV (0.5%), and more held layers by 0.02 eV (0.8%), where the percentages are of those energies' mean size.", "method": "Plane-wave PAW DFT. rev-vdW-DF2 made the structures and vibrations, from starts that learned potentials proposed, and r²SCAN+rVV10, optB88-vdW and RPBE are single points on those structures. optB88-vdW is close kin to rev-vdW-DF2, so their agreement shows little, and RPBE has no dispersion, so it binds large fragments too weakly. A star marks what is adsorbed. Each fragment is alone in its cell on a clean face, where a film that grows is crowded and rough. Energies are electronic, with no zero-point energy unless they say so. The slab is W64, with its lowest 32 atoms held, in a cell of 1.14 nm² by 22.5 Å, with a dipole correction. Its k-mesh is 3×3 for structures and 3×3 for energies, which are extrapolated from a Gaussian smearing of 0.2 eV. Each energy had a search for lower electronic states. rev-vdW-DF2's also tested for a magnet, and the other methods have spin only where it found one. Free molecules and solids were relaxed in rev-vdW-DF2 too, in cells and meshes of their own, and each method has one cutoff for them and the slab. Atoms count as bonded within 1.22 times the sum of their covalent radii plus 0.1 Å, and hollows of different stacking aren't told apart. Wavenumbers are with the slab held still, so by the reduced mass the stretch of a bond to one of its atoms is too low, by up to about half where that atom is much the lighter.", "search": "The learned potential PET-MAD relaxed 40 starts, which were made by docking it at random sites. It then tried 16 changes to the lowest. Another learned potential relaxed 48 more starts. DFT relaxed 3 of the proposed structures.", "known_errors": ["Against 9 binding energies of H, O and small molecules on Ru, Rh and Ir, derived from measurements, the mean absolute error was 0.33 eV (29% of the mean size) in rev-vdW-DF2, 0.49 (43%) in r²SCAN+rVV10, 0.33 (29%) in optB88-vdW and 0.29 (25%) in RPBE. In rev-vdW-DF2, all of them were too strong. RPBE's error is mostly that of NH₃ and two alkanes, which it binds too weakly or not at all. In rev-vdW-DF2, 7 differences between them of over 0.2 eV (0.61 on average) were 25% off, and 100% had the right sign. So rev-vdW-DF2 missed our pass mark (0.2 eV and 25%, with differences under 50% off and 85% right in sign). Trends between faces are barely tested. No measured case had a halogen, a precursor or a large ligand, or was on Mo or a compound.", "In all 26 whole reactions that were checked against tabulated enthalpies (of metal halides, carbonyls and RuO₄), all four methods put the way from the gaseous precursor to the film too far uphill, by a mean 1.6 to 1.9 eV a molecule (47% to 57% of the mean size). Their spread doesn't show this error, and how it's shared among the steps is unknown.", "A random 75 early fragments were searched again, about three times as hard and from another seed. In rev-vdW-DF2 that found a state over 0.1 eV lower (3% of a mean formation energy) in 6 of them, by at most 0.8 eV. The larger ones among them had had about 50 to 65 starts on PET-MAD, where later ones have 112."], "first_starts_that_became_something_else_on_PET-MAD": {"Zn* + O*": 32}, "formation_energy_eV": {"reaction": "Zn(solid) + H2O(g) → ZnO* + H2(g)", "rev-vdW-DF2": -1.09, "r²SCAN+rVV10": -1.04, "optB88-vdW": -1.2, "RPBE": -0.83, "range": "0.37 eV, 36% of their mean size (0.16 eV without RPBE)", "signs": "agree"}, "in_rev-vdW-DF2": {"bonded": "Zn to 4 W; O to 1 W", "bonds_to_the_slab_Å": {"Zn1–W(s)": [2.73, 2.73, 2.76, 3.07], "O2–W(s)": [1.81]}, "own_bonds_Å": {"Zn1–O2": 2.09}, "bader_charge_e": -0.73, "bader_charges_e": {"Zn1": 0.25, "O2": -0.99}, "work_function_eV": {"clean": 5.02, "with_it": 4.92}, "d_band_centre_of_the_bonded_atoms_when_clean_eV": 0.0, "largest_move_of_a_slab_atom_Å": 0.37, "wavenumbers_cm-1": "69 93 120 148 231 698", "poses_and_their_eV_above_it_on_the_structures_mesh": [["Zn to 4 W; O to 1 W", 0.0], ["Zn to 4 W; O to 1 W", 0.08]], "structure_Å": "Zn1 0.00 0.00 2.07; O2 1.71 -1.21 2.12; W(s) -0.70 -1.55 -0.05; W(s) -1.55 1.10 0.07; W(s) 2.08 -1.47 0.36; W(s) 1.23 1.18 -0.05"}, "doubts": ["Some of these results are doubtful; see the notes after them."], "notes_on_the_results": {"doubts": ["In DFT 1 of its 3 starts didn't stay whole, and the lowest of those became Zn* + O*, so this minimum may be a high and short-lived one, whose energy is no guide to how strongly the face binds it."]}, "run_times": ["a search for a fragment's poses with the learned potential PET-MAD (66 atoms): 93 s on 16 vCPUs (AMD EPYC).", "relaxations with a learned potential, and not DFT (66 atoms): 5 s on one shared H100.", "rev-vdW-DF2 relaxation of a slab, 4 runs (64 to 66 atoms): 78 to 417 s each on 16 vCPUs (AMD EPYC, Intel Xeon).", "rev-vdW-DF2 single point on a slab, with a search for lower electronic states, 3 runs (64 to 66 atoms): 35 to 573 s each on 16 vCPUs (AMD EPYC, Intel Xeon).", "r²SCAN+rVV10 single point on a slab, with a search for lower electronic states, 2 runs (64 to 66 atoms): 118 to 196 s each on 16 vCPUs (AMD EPYC, Intel Xeon).", "optB88-vdW single point on a slab, with a search for lower electronic states, 2 runs (64 to 66 atoms): 67 to 75 s each on 16 vCPUs (AMD EPYC, Intel Xeon).", "RPBE single point on a slab, with a search for lower electronic states, 2 runs (64 to 66 atoms): 36 to 38 s each on 16 vCPUs (AMD EPYC).", "rev-vdW-DF2 force constants of an adsorbate by finite differences in the DFT code (66 atoms): 425 s on 16 vCPUs (AMD EPYC)."]}